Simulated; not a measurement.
{"formula": "SrAu6Ge", "space_group": "R-3m", "property": "electric field gradients and quadrupole couplings", "method": {"name": "r²SCAN", "program": "dft", "known_error": "These runs use's own PAW data, which differ from the ground state's."}, "notes": ["The gradients are for atoms at rest. Vzz is the tensor's principal value of largest size. A coupling is the size of eQVzz/h, for the isotope's tabulated quadrupole moment Q (Stone, IAEA, INDC(NDS)-0833, 2021).", "Spin–orbit coupling is left out, which can move the gradients at and beside Au. In our tests it moved some heavy elements' by next to nothing, and Bi's in Bi₂Se₃ by over half."], "caution": "Some of these results are doubtful; see the notes after them.", "values": {"sites": {"Sr": {"Vzz_1e21_V_per_m2": -5.58, "asymmetry": 0.0, "isotope": "87Sr", "quadrupole_coupling_size_MHz": 41.2, "highest_NQR_line_MHz": 6.86}, "Au": {"Vzz_1e21_V_per_m2": -16.1, "asymmetry": 0.05, "Vzz_axis": "towards a neighbouring Ge", "isotope": "197Au", "quadrupole_coupling_size_MHz": 213, "highest_NQR_line_MHz": 107}, "Ge": {"Vzz_1e21_V_per_m2": 14.4, "asymmetry": 0.0, "isotope": "73Ge", "quadrupole_coupling_size_MHz": 68.0, "highest_NQR_line_MHz": 11.3}}}, "structure": {"cell": {"a": 6.881, "c": 12.913}, "sites": [["Sr", "3a", 0, 0, 0], ["Au", "18h", 0.1319, 0.8681, 0.2301], ["Ge", "3b", 0, 0, 0.5]], "relaxed_in": "r²SCAN", "starting_structure": "a calculated one from the Alexandria database"}, "ground_state": {"method": "r²SCAN", "program": "dft", "energy_above_hull_meV_per_atom": 81, "magnetic_order": "none"}, "notes_on_the_results": {"notes": ["Among the atoms of Au, Vzz lies along 3 different directions.", "By Löwdin's projections in the DFT code, Au's d orbitals hold 9.71 electrons, and dxy + dx²−y² − (dxz + dyz)/2 − dz² is +0.10, with z along the axis of Vzz. These counts move charge from anions to cations, so they compare only between sites with like neighbours, and to about 0.03 electron. A positive imbalance makes Vzz more positive, but uneven p orbitals, which aren't counted, often outweigh it.", "The gradient at Au is less sure than the known error says. Those of linear gold(I) were 11 to 38% too small, and those of square-planar gold(III) up to 1.9 mm/s off, most of all where the measured one is near zero.", "At Sr and Ge, a coarser mesh of k-points may change the gradient by up to a quarter, or by 0.04 × 10²¹ V/m² where it is small."]}, "run_times": {"this_property": ["r²SCAN single point with electric field gradients (8 atoms, 2,160 k-points): 87 s on 4 vCPUs (Intel Xeon).", "r²SCAN single point with electric field gradients on a coarser k-mesh as a check (8 atoms, 11×11×11 k-mesh): 58 s on 4 vCPUs (Intel Xeon).", "r²SCAN single point (8 atoms, 676 k-points): 56 s on 4 vCPUs (Intel Xeon).", "Together these used 13 vCPU-minutes."]}}